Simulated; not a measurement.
{"formula": "YMg3Pd12", "space_group": "P4/mmm", "property": "electric field gradients and quadrupole couplings", "method": {"name": "r²SCAN", "program": "our DFT code", "known_error": "In our tests on 74 crystals, 83 quadrupole couplings of various elements lay typically 10% from the measured ones, and within 25% four times in five, though small ones can be far off."}, "notes": ["The gradients are for atoms at rest. Vzz is the tensor's principal value of largest size. A coupling is the size of eQVzz/h, for the isotope's tabulated quadrupole moment Q (Stone, IAEA, INDC(NDS)-0833, 2021). A site's number counts its element's sites in the structure's order."], "caution": "Some of these results are doubtful; see the notes after them.", "structure": {"cell": {"a": 4.006, "c": 15.666}, "sites": [["Y", "1a", 0, 0, 0], ["Mg", "1b", 0, 0, 0.5], ["Mg", "2g", 0, 0, 0.2566], ["Pd", "1c", 0.5, 0.5, 0], ["Pd", "1d", 0.5, 0.5, 0.5], ["Pd", "2h", 0.5, 0.5, 0.2565], ["Pd", "4i", 0, 0.5, 0.1342], ["Pd", "4i", 0, 0.5, 0.3785]], "relaxed_in": "r²SCAN", "starting_structure": "a calculated one from the Alexandria database"}, "values": {"sites": {"Y": {"Vzz_1e21_V_per_m2": -0.72, "asymmetry": 0.0}, "Mg1": {"Vzz_1e21_V_per_m2": -0.06, "asymmetry": 0.0, "Vzz_axis": "along c", "isotope": "25Mg", "quadrupole_coupling_size_MHz": 0.292, "highest_NQR_line_MHz": 0.088}, "Mg2": {"Vzz_1e21_V_per_m2": -0.08, "asymmetry": 0.0, "Vzz_axis": "along c", "isotope": "25Mg", "quadrupole_coupling_size_MHz": 0.399, "highest_NQR_line_MHz": 0.12}, "Pd1": {"Vzz_1e21_V_per_m2": -12.9, "asymmetry": 0.0, "isotope": "105Pd", "quadrupole_coupling_size_MHz": 207, "highest_NQR_line_MHz": 62.0}, "Pd2": {"Vzz_1e21_V_per_m2": -2.54, "asymmetry": 0.0, "isotope": "105Pd", "quadrupole_coupling_size_MHz": 40.5, "highest_NQR_line_MHz": 12.1}, "Pd3": {"Vzz_1e21_V_per_m2": -3.26, "asymmetry": 0.0, "isotope": "105Pd", "quadrupole_coupling_size_MHz": 52.0, "highest_NQR_line_MHz": 15.6}, "Pd4": {"Vzz_1e21_V_per_m2": -7.07, "asymmetry": 0.21, "isotope": "105Pd", "quadrupole_coupling_size_MHz": 113, "highest_NQR_line_MHz": 33.5}, "Pd5": {"Vzz_1e21_V_per_m2": -4.75, "asymmetry": 0.39, "isotope": "105Pd", "quadrupole_coupling_size_MHz": 75.8, "highest_NQR_line_MHz": 22.1}}}, "ground_state": {"method": "r²SCAN", "program": "our DFT code", "energy_above_hull_meV_per_atom": 15, "magnetic_order": "none"}, "notes_on_the_results": {"notes": ["At Mg1, a coarser mesh of k-points changes the gradient by 13%.", "The gradient at Pd1, Pd2, Pd3, Pd4 and Pd5 is what is left of large parts that cancel. In our repeats of gradients over 0.3 × 10²¹ V/m² that passed our other checks, our DFT code's and VASP's sizes differed by over a quarter at 3 of 36 sites of Pd and 12 of 55 of Pt.", "At Y, Pd1, Pd2, Pd3, Pd4 and Pd5, a coarser mesh of k-points may change the gradient by up to a quarter, or by 0.04 × 10²¹ V/m² where it is small."]}, "run_times": {"this_property": ["Our DFT code, r²SCAN single point with electric field gradients (16 atoms, 726 k-points): 25 s on 16 vCPUs (Intel Xeon).", "Our DFT code, r²SCAN single point with electric field gradients (16 atoms, 392 k-points): 33 s on 4 vCPUs (AMD EPYC).", "Together these used 8.9 vCPU-minutes."]}}